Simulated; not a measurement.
{"formula": "C30H30N2O16Tm2", "space_group": "P-1", "property": "band gap", "method": {"name": "HSE06, without phonons or spin–orbit coupling", "program": "our DFT code", "known_error": "In our tests on crystals other than halides to which it gave 4 to 6 eV, HSE06 missed 14 measured band gaps by 0.4 eV on average, nearly always too narrow, and 28 edges of absorption by as much, either way."}, "notes": ["Real 4f levels can lie within the gap, and absorb light below it.", "Coordinates of k are in the reciprocal axes of the conventional cell.", "The remaining notes are on the crystal's structure and ground state.", "Tm is calculated as trivalent, with its 4f electrons held in the core, so their moment and levels are left out. Its PAW file is pslibrary's, regenerated with an added f projector that was set by agreement with VASP.", "Tm's empty 4f level may really lie below the conduction band, and narrow the gap."], "caution": "The crystal's structure or ground state is in some doubt; see the notes after the results.", "values": {"band_gap_eV": 4.41, "gap_type": "direct", "valence_top_at": "zone-boundary point k = (0.5, 0, 0.5)", "conduction_bottom_at": "zone-boundary point k = (0.5, 0, 0.5)", "least_direct_gap_eV": 4.41}, "structure": {"cell": {"a": 8.422, "b": 10.208, "c": 10.732, "alpha": 61.9, "beta": 70.95, "gamma": 84.23}, "sites": [["N", "2i", 0.117, 0.2242, 0.2917], ["H", "2i", -0.0942, 0.0854, 0.452], ["H", "2i", -0.0453, 0.2328, 0.4827], ["H", "2i", 0.0341, 0.333, 0.8871], ["H", "2i", 0.137, 0.729, 0.6566], ["H", "2i", 0.1437, 0.1713, 0.7339], ["H", "2i", 0.0545, 0.1497, 0.1612], ["H", "2i", 0.0774, 0.4214, 0.609], ["H", "2i", 0.254, 0.6202, 0.9832], ["H", "2i", 0.1592, 0.0208, 0.2849], ["H", "2i", 0.2376, 0.4282, 0.6524], ["H", "2i", 0.3035, 0.9829, 0.8887], ["H", "2i", 0.2734, 0.1788, 0.1215], ["H", "2i", 0.3448, 0.3426, 0.1716], ["H", "2i", 0.4777, 0.7419, 0.7012], ["H", "2i", 0.5221, 0.956, 0.741], ["Tm", "2i", 0.3654, 0.5657, 0.3328], ["C", "2i", -0.0495, 0.2016, 0.3998], ["C", "2i", 0.0169, 0.4066, 0.9362], ["C", "2i", 0.0813, 0.096, 0.8503], ["C", "2i", 0.0898, 0.8937, 0.0855], ["C", "2i", 0.1426, 0.5687, 0.9903], ["C", "2i", 0.1593, 0.4742, 0.9267], ["C", "2i", 0.1705, 0.9908, 0.9358], ["C", "2i", 0.185, 0.7744, 0.1732], ["C", "2i", 0.1531, 0.1385, 0.2104], ["C", "2i", 0.2277, 0.3268, 0.2621], ["C", "2i", 0.3292, 0.4435, 0.8501], ["C", "2i", 0.4569, 0.7523, 0.4527], ["C", "2i", 0.4897, 0.8553, 0.6135], ["C", "2i", 0.479, 0.8806, 0.477], ["C", "2i", 0.5119, 0.9741, 0.6361], ["O", "2i", 0.1121, 0.6872, 0.3106], ["O", "2i", 0.1868, 0.4749, 0.5721], ["O", "2i", 0.203, 0.4022, 0.3296], ["O", "2i", 0.3355, 0.758, 0.1109], ["O", "2i", 0.3435, 0.3662, 0.7826], ["O", "2i", 0.3925, 0.7742, 0.3546], ["O", "2i", 0.4581, 0.496, 0.8504], ["O", "2i", 0.5022, 0.6267, 0.5319]], "relaxed_in": "r²SCAN+rVV10", "starting_structure": "a measured one from the Crystallography Open Database"}, "ground_state": {"method": "r²SCAN+rVV10", "program": "our DFT code", "energy_above_hull_meV_per_atom": 147, "band_gap_eV": 3.49, "magnetic_order_without_4f_moments": "none"}, "notes_on_the_results": {"notes": ["The conduction bands are as low at the zone-boundary point k = (0.5, −0.5, 0), to within 0.01 eV.", "The remaining notes are on the crystal's structure and ground state.", "The crystal's relaxation moved far from the starting structure.", "Its volume ends 9% smaller than in the measured structure from which it began."]}, "run_times": {"this_property": ["Our DFT code, HSE06 single point with band energies (80 atoms, 8 k-points, bands at 4 k-points): 4.9 min on 32 vCPUs (AMD EPYC)."]}}